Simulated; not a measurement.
{"formula": "K6Na3GaSb4", "space_group": "P6_3/mmc", "property": "point defect", "of": {"defect": "K on Na's site"}, "method": {"name": "HSE06 supercell at one k-point, with the atoms held where r²SCAN+rVV10 left them after a search in PBEsol, and corrected for its size", "program": "VASP 6.6.1, with our DFT code for the band gap and the permittivities, and pydefect 0.10.1 for the correction", "known_error": "This sort of defect wasn't checked systematically, but donors' levels deeper than 0.1 eV were 0.3 eV from measured ones on average, and anion vacancies' 0.5 eV; it binds localised holes less deeply than our study in r²SCAN, by up to 2 eV in the widest gaps."}, "notes": ["Charges from +2 to −2 were calculated, in a supercell of 56 atoms whose images lie 10.1 Å apart. There, at one mean-value k-point, away from Γ, VASP relaxed 16 defect structures with PBEsol, and then, with r²SCAN+rVV10, the best at each charge that the defect held. A relaxation stops, often at its first step in the second functional, once it is predicted to gain under 4 meV more in the first or 8 meV in the second, and that gain is counted. One that runs out of steps may have up to 50 meV left. The size correction (after Kumagai and Oba) uses a static permittivity of 9.8 to 12.2 by axis.", "An electron that might trap itself beside it wasn't sought. Only the nearest neighbours are listed, so longer bonds may be left out.", "The remaining notes are on the crystal's structure and ground state.", "Without spin–orbit coupling, a narrow gap in r²SCAN+rVV10 of a compound of Sb, Te, Hg or Tl can be too wide as well as too narrow."], "structure": {"cell": {"a": 10.103, "c": 10.422}, "sites": [["K", "12k", 0.208, 0.416, 0.5384], ["Na", "6h", 0.1153, 0.2306, 0.25], ["Ga", "2c", "1/3", "2/3", 0.25], ["Sb", "2a", 0, 0, 0], ["Sb", "6h", 0.482, 0.964, 0.25]], "relaxed_in": "r²SCAN+rVV10", "starting_structure": "a calculated one from the Materials Project"}, "values": {"host_band_gap_eV": 1.38, "stable_charges": [0], "transition_levels": []}, "ground_state": {"method": "r²SCAN+rVV10", "program": "our DFT code", "energy_above_hull_meV_per_atom": 0, "magnetic_order": "none"}, "notes_on_the_results": {"notes": ["VASP then ran HSE06 on three of the defect's structures and on the perfect cell, with the atoms held. Those are the states that were stable in r²SCAN or might become so, and the hybrid hasn't tested any other charge. The valence-band top is the perfect cell's highest level, moved by r²SCAN's step from its k-point to the true top, and the gap of 1.4 eV is HSE06's by our DFT code. These values leave out spin–orbit coupling, which narrows the ground state's gap by 0.07 eV.", "The defect is neutral at every Fermi level, with no level found in the gap. No positive state was found to be stable in the gap (though the crossing (+1/0) lies only 0.13 eV inside the valence band). No negative state was found to be stable in the gap (though the crossing (0/−1) lies only 0.40 eV inside the conduction band).", "Counting from the valence-band top, the study from r²SCAN+rVV10's energies, in the same gap, has (+1/0) at 0.08 eV. That study's energy at a charge of +1 isn't plain r²SCAN's, whose self-interaction tends to spread a carrier. The trapped hole's energy is taken from its orbital, as calculated in the same structure without that carrier.", "At a charge of 0, it has 4 Sb at 3.44 Å, 6 K at 3.47 to 3.91 Å, 2 Na at 3.57 Å and 1 Ga at 3.76 Å, where Na had 4 Sb at 3.30 to 3.38 Å, 6 K at 3.42 to 3.85 Å, 2 Na at 3.49 Å and 1 Ga at 3.82 Å."]}, "run_times": {"this_property": ["Our DFT code, r²SCAN single point (28 atoms, 3×3×3 k-mesh): 24 s on 4 vCPUs (AMD EPYC).", "Our DFT code, r²SCAN single point (28 atoms, 4×4×4 k-mesh): 7 s on 16 vCPUs (AMD EPYC).", "Our DFT code, r²SCAN single point with band energies, 3 runs (28 atoms, 3×3×3 k-mesh): from 12 s (bands at 6 k-points) to 18 s (bands at 18 k-points) on 16 vCPUs (AMD EPYC), summing to 45 s.", "Our DFT code, r²SCAN single point with band energies (28 atoms, 3×3×3 k-mesh, bands at 4 k-points): 36 s on 4 vCPUs (AMD EPYC).", "Our DFT code, HSE06 single point with band energies (28 atoms, 2×2×2 k-mesh, bands at 1 k-point): 2.2 min on 32 vCPUs (AMD EPYC).", "Our DFT code, r²SCAN DFPT Γ-point phonons, permittivity and Born charges with their ground state (28 atoms, 3×3×3 k-mesh, 4×4×4 k-mesh for the density and further k-points of its own for the field's response): 5.2 min on 16 vCPUs (AMD EPYC).", "pydefect, finite-size charge corrections, 23 runs: 2 to 7 s each on 4 vCPUs, summing to 68 s.", "Its runs, timed or not, include those on the perfect crystal, and the semilocal search for the defect's structures."]}}